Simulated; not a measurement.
{"formula": "Ca2Pt2Si", "space_group": "C2/c", "property": "relaxed structure and formation energy", "method": {"name": "r²SCAN", "program": "our DFT code", "known_error": "On alloys and other crystals with few anions or none in our tests, it missed measured formation enthalpies by 0.05 eV per atom and volumes by 1.5% on average. Its competing phases and elements may have used any of our builds. Put on one zero, their energies agreed within 0.13 meV per atom in nine of ten, but about one magnetic run in fifty ended in another state."}, "notes": ["A learned potential took the relaxation's first steps, and DFT finished it. No distortion of lower symmetry was looked for, except any that an order of spins or orbitals brings, so the crystal may be unstable against one.", "The values with spin–orbit coupling rest on a further run, with no atom moved. All the others leave it out. In our tests on six compounds, our DFT code and VASP differed by 0.01 eV per atom on average in the coupling's effect on the formation energy.", "The hull is built from a list of measured and predicted phases of these elements, in the same method. Most of those were relaxed by a learned potential and then loosely by DFT, which in a few left the potential's cell as it was.", "In our tests the cohesive energies of 22 transition metals missed by 0.4 eV per atom on average, and a compound carries its elements' errors in proportion.", "The states at the Fermi level are averaged over about 0.1 eV.", "The formation energy is relative to fcc Ca, fcc Pt and diamond Si."], "structure": {"cell": {"a": 9.558, "b": 5.687, "c": 7.744, "beta": 101.08}, "sites": [["Ca", "8f", 0.1532, 0.1245, 0.1529], ["Pt", "8f", 0.1244, 0.367, 0.5037], ["Si", "4e", 0, 0.5963, 0.25]], "relaxed_in": "r²SCAN", "before_relaxation": {"source": "a calculated one from the Open Quantum Materials Database", "space_group": "C2/c", "cell": {"a": 9.633, "b": 5.711, "c": 7.772, "beta": 101.09}, "sites": [["Ca", "8f", 0.1528, 0.1256, 0.153], ["Pt", "8f", 0.1251, 0.3672, 0.5034], ["Si", "4e", 0, 0.5997, 0.25]]}}, "values": {"formation_energy_eV_per_atom": -1.085, "energy_above_hull_meV_per_atom": 0, "cohesive_energy_eV_per_atom": 5.12, "band_gap_eV": 0.0, "states_at_fermi_level_per_eV_per_atom": 0.42, "unenhanced_sommerfeld_coefficient_mJ_per_K2_per_mol_of_atoms": 0.98, "density_g_per_cm3": 8.01, "volume_Å3_per_atom": 20.65, "magnetic_order": "none", "formation_energy_with_spin_orbit_eV_per_atom": -1.065, "band_gap_with_spin_orbit_eV": 0.0, "states_at_fermi_level_with_spin_orbit_per_eV_per_atom": 0.42, "dimensions_of_bonding": 3, "is_polar": false, "nearest_neighbours_Å": {"Pt–Si": 2.44, "Ca–Pt": 3.02}, "neighbours": {"Ca": "6 Pt at 3.02 to 3.11 Å, 4 Si at 3.21 to 3.56 Å and 5 Ca at 3.54 to 3.68 Å", "Pt": "2 Si at 2.44 and 2.46 Å (110° apart), 2 Pt at 2.75 and 2.81 Å and 6 Ca at 3.02 to 3.11 Å", "Si": "4 Pt (2 at 2.44 and 2 at 2.46 Å) and 8 Ca at 3.21 to 3.56 Å"}, "lowest_mixture_of_other_formulas": [{"formula": "Ca3Pt3Si2", "space_group": "Pnma", "share_of_atoms": 0.8, "formation_energy_eV_per_atom": -1.094, "structure_is_from": "Alexandria"}, {"formula": "CaPt", "space_group": "P6_3/mmc", "share_of_atoms": 0.2, "formation_energy_eV_per_atom": -0.971, "structure_is_by_analogy": true}], "energy_above_that_mixture_meV_per_atom": -16}, "notes_on_the_results": {"notes": ["Another structure of this formula, one built by analogy with a form of Ca₂Pd₂Ge, in space group Fdd2, lies 3 meV per atom below the crystal, which counts as a tie, and has nearly the same volume.", "The relaxed crystal is itself among the listed phases, one built by analogy with a form of Ca₂Pt₂Ge.", "No lower state came from starting with parallel spins."]}, "run_times": {"relaxation_and_ground_state": ["The learned potential PET-MAD, first guess at the structure, which DFT may not use (10 atoms): 15 s on 4 vCPUs (AMD EPYC).", "Our DFT code, r²SCAN single point, 2 runs (10 atoms): 13 s (48 k-points, spin-polarised) and 15 s (180 k-points, light settings) on 4 vCPUs (AMD EPYC).", "Our DFT code, r²SCAN single point, 3 runs (10 atoms): from 9 s to 11 s (both of those: 180 k-points, spin-polarised, light settings) on 16 vCPUs (AMD EPYC), summing to 30 s.", "Our DFT code, r²SCAN relaxation (10 atoms, 192 k-points, 7 steps): 13 s on 16 vCPUs (AMD EPYC).", "Our DFT code, r²SCAN single point with band energies (10 atoms, 240 k-points, bands at 297 k-points): 13 s on 16 vCPUs (AMD EPYC).", "Our DFT code, r²SCAN single point with density of states (10 atoms, 90 k-points, 720-point k-mesh for the density of states): 13 s on 16 vCPUs (AMD EPYC).", "Our DFT code, r²SCAN+SOC single point with density of states (10 atoms, 90 k-points, 720-point k-mesh for the density of states): 43 s on 16 vCPUs (AMD EPYC).", "Together these used 33 vCPU-minutes."]}}